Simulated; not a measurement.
{"formula": "BaPd2As2", "space_group": "P4/mmm", "property": "vacancy", "of": {"defect": "Ba vacancy", "charge": 0}, "method": {"name": "r²SCAN supercell, relaxed in a fixed cell", "program": "dft", "known_error": "In 25 pure metals the vacancy's energy was 0.3 eV from the measured one on average and up to 1.1 eV off; no alloy or metallic compound was checked, and of magnetic compounds only two oxides, whose O vacancies were 0.3 and 0.9 eV too high."}, "notes": ["It is in a supercell of 50 atoms that repeats every 11.4 Å.", "In the compound the chemical potential of Ba is at most its element's, and wherever it is lower, the vacancy costs less by as much."], "structure": {"cell": {"a": 4.376, "c": 5.822}, "sites": [["Ba", "1a", 0, 0, 0], ["Pd", "2e", 0, 0.5, 0.5], ["As", "2h", 0.5, 0.5, 0.2729]], "relaxed_in": "r²SCAN", "starting_structure": "a calculated one from the Materials Project"}, "values": {"formation_energy_with_its_atom_put_in_its_element_eV": 4.35, "the_same_with_no_atom_moved_eV": 4.44, "element_as": "bcc Ba (space group Im-3m)", "change_of_net_moment_muB": 0.0}, "ground_state": {"method": "r²SCAN", "program": "dft", "energy_above_hull_meV_per_atom": 0, "magnetic_order": "none"}, "notes_on_the_results": {"notes": ["Relaxing moves the nearest atoms: 8 As by 0.02 Å inwards; 8 Pd by 0.04 Å outwards.", "A learned potential (PET-OMat) gave DFT its first guess, and found no other low minimum by pushing the atoms around this vacancy."]}, "run_times": {"this_property": ["The learned potential PET-OMat, relaxations of a supercell with a vacancy (49 atoms, 1 defect position): 23 s on 16 vCPUs (Intel Xeon).", "r²SCAN relaxation in a fixed cell, 2 runs (3×3×3 k-mesh, 4 steps): 24 s (50 atoms) and 25 s (49 atoms) on 16 vCPUs (AMD EPYC).", "r²SCAN single point, 4 runs (49 atoms): from 18 s (3×3×3 k-mesh) to 61 s (5×5×5 k-mesh) on 16 vCPUs (AMD EPYC), summing to 2.7 min.", "r²SCAN single point, 2 runs (5 atoms): 12 s (270 k-points) and 28 s (1,250 k-points) on 4 vCPUs (AMD EPYC).", "Together these used 65 vCPU-minutes.", "Its runs, timed or not, include those on the perfect crystal, but not any shared ones behind its element's energy."]}}